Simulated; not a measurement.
{"film": "amorphous In–Sn oxide (In:Sn = 9:1)", "defect": "an oxygen vacancy", "series": "Oxygen vacancies in amorphous In–Sn oxide (In:Sn = 9:1), from site to site", "method": "Plane-wave PAW DFT in our DFT code, at the one k-point (¼, ¼, ¼) and at the film's own fixed lattice. r²SCAN found the structures, with the middle of a smooth cutoff at 330 eV in the searches and then at 540 eV. HSE06, DD-PBE0 and HISS are single points at those structures, at 510 eV. DD-PBE0 has 1/ε∞ = 0.242 of exact exchange, by the film's calculated ε∞, and HISS is a double range-separated hybrid. An even number of electrons was relaxed without spin, and then tested for a lower magnetic state in r²SCAN, but in the hybrids only at saddles with a narrow gap. \"HSE06, relaxed\" is no single point, but has each structure converged again in HSE06. At each charge DFT relaxed starting structures about the site, and for a full shell that stayed there a learned potential proposed more. The lowest form at the site was taken, which needn't be the lowest in the cell. Where hops were searched, it then settled, step by step, into any lower minimum that it reaches with its electrons kept, either over less than 0.2 eV or, if that minimum is no hop away, by a way no higher than its lowest hop. Values are for the settled form unless they say otherwise. A vacancy lies at that O site of the perfect film which is left over when all O are matched to those by the least movement, so it can move while trapped electrons stay on some of the same metals. An ionised one often settles at another site, and its main level then includes that move. Annealing, which wasn't done, would let an ionised one find lower sites and the glass close up further about it, and so raise its levels. Where no other start held two electrons, some moved metals or an O by 1 to 3 Å to make room for them, and how fast such a form arises is unknown. A formation energy has the Fermi level at the conduction edge, counts O from ½O₂ and H from ½H₂ at rest, and has Kumagai and Oba's correction for a charge's images. A level (q/q′) is the Fermi level at which those charges tie. Levels are counted from the same method's conduction edge in the perfect cell, with its atoms at rest, so a negative one is in the gap and a positive one in the band. That edge is at Γ, from a 2×2×2 mesh. Electrons that spread over more than a quarter of the atoms are the band's, and give no value. Atoms' shares and charges, lengths and harmonic wavenumbers are r²SCAN's. A free energy adds the ideal gas and three modes for each atom that comes or goes, and no other change in the film's vibrations or edges. To see whether the glass itself had relaxed, each full shell's form was undone, with any missing O put back in the best of up to 25 holes. A form one hop away wasn't, and may include such a gain. It's the end of one of the lowest few hops, and others may end lower. A metal counts as bonded to O and to H within 2.65 and 2.45 Å for In and 2.6 and 2.35 Å for Sn. A bond to O is broken or made if it passes that by 0.15 Å on both sides. Coordinates are in Å from the O, the vacant site, the H or the middle of two H.", "film's_making": "The film is modelled by 6 cubic and periodic cells of 153 atoms, with no surface and no hydrogen of their own. They're fully oxidised (In at +3, Sn at +4), so no cation dopes them, and they have no carriers. A learned potential cooled each from a melt, at 30 K/ps from 1,900 to 700 K, at no pressure. Its cations began mixed at random, and cells so small can't show whether they would separate. 6 more of this film's cells were dropped for beginning to crystallise. r²SCAN relaxed the cells to zero pressure, though a cube keeps a shear stress, mostly of 1 to 2 GPa, and aged them: it put a vacancy (neutral, and +2) or a proton at each O, or a hydride beside each metal atom, relaxed, undid that and relaxed again, and kept forms that were over 0.04 eV lower with no O–O or metal–metal bond. A wider search can still find lower ones. A sputtered or ALD film isn't made so, and its structure may differ.", "known_errors": "A random sample of defects was repeated, across some tens of amorphous oxides of In or Sn with various other cations. At the same structures, 34 r²SCAN levels differed in VASP by 0.03 eV, and 70 formation energies by 0.05 (root mean squares; 2 and 4% of the gap). From each method's conduction edge, 136 levels lay on average 0.53 eV higher in r²SCAN than in the RPA with G₀W₀'s edge, and 0.38 higher in HSE06 (20 and 14% of G₀W₀'s gap). DD-PBE0's and HISS's differed from the RPA's by 2 and 4% of it (root mean squares), though their gaps are 19 and 23% wider. None of those was a one-electron level, or that of a hydroxyl's own search. The following tests are of the same methods in amorphous In–Ga–Zn oxides, and not in this film. At 34 sites r²SCAN's search was repeated with twice the effort and another seed. Of their 60 forms, 49 kept their energy within 0.05 eV. Seven came out lower, by up to 0.4 eV (about 30% of r²SCAN's gap), and four higher, by up to 0.75. Forms in five compositions were relaxed again in cells eight times as large, in r²SCAN at the lower cutoff and with no new search. Some bare vacancies then gave their electrons to the band, and fell by 0.4 to 1.5 eV (30% of r²SCAN's gap or more), so the small cell can hold forms that a film wouldn't. They were all three neutral ones whose filled level lay within 0.3 eV of the conduction edge, three of 13 from there to 0.7, and seven of nine at +1 within 0.6, but none of 13 deeper forms. With electrons kept at the defect, 39 levels moved by 0.05 eV (root mean square; 4% of that gap), and 81 formation energies by 0.06, but 20 others, in which more than five atoms move over 0.5 Å, by 0.18 (15%). Where the ionised vacancy barely stays at its site, how far it settles depends on the search. ", "lab_check": "Nothing that this method gives for defects in this film has been checked against measurements. Against six measured amorphous oxides with Sn or Mg, HSE06's gaps were on average 31% too narrow, and HISS's and DD-PBE0's 12 and 15% off (root mean squares). What follows is of the same method in oxides of In, Ga and Zn alone. We found no measured thermodynamic level or formation energy of this defect in an amorphous film, so those and their trends with composition are unchecked. In crystalline ZnO, each method makes the vacancy deep, with no stable +1 charge, as is observed. Its filled level's depth there was 32% (1.0 eV) less than its absorption peak's energy in HSE06, which misses our bar of 0.8 eV, and 9 to 11% less in DD-PBE0 and HISS. With no bar set, 53 neutral vacancies' filled levels in amorphous InGaZnO₄ were compared with the mean optical depths of states in two sorts of transistor, which were put down to vacancies only by comparison with DFT. On average HSE06's were 17 and 31% too shallow, DD-PBE0's 36 and 13% too deep, and HISS's within 15%. HSE06's gap of amorphous InGaZnO₄ is 21% under measured ones, and DD-PBE0's and HISS's are 8 to 9% over.", "cell": {"atoms": "In54 Sn6 O93", "side_Å": 12.55, "film's_density_g/cm³": 6.94}, "site": "cell 5, site 129 (In3Sn), an O that was chosen at random, apart from its cell's others, but its defect then led to a lower form of the cell, in which it needn't be a typical one", "that_O_in_the_perfect_film": {"its_metals_(and_how_many_O_each_has)": "In at 2.09 Å (6 O), Sn at 2.15 Å (6 O), In at 2.22 Å (6 O), In at 2.23 Å (5 O)", "Bader_charge_e": -1.29, "electron's_potential_energy_over_the_mean_at_O_eV": 0.09, "atoms_within_3.5_Å_xyz": "O 0.00 0.00 0.00; In 1.25 -0.35 -1.65; Sn -1.73 1.06 -0.73; In -1.37 -1.62 0.63; In 0.95 1.92 0.63; O -0.33 1.10 -2.34; O -2.40 0.18 1.09; O -0.93 2.67 0.16; O -2.37 -0.80 -1.35; O 1.75 -2.24 -0.15; O -0.01 -1.53 2.43; O 2.26 1.51 -1.01; O 1.62 1.31 2.51; O 0.21 -1.73 -2.89"}, "cell's_gap_eV": {"r²SCAN": 1.12, "HSE06": 2.05, "DD-PBE0": 2.66, "HISS": 3.02, "HSE06, relaxed": 2.11}, "calculated_static_permittivity_in_the_correction": 17.5, "charges": [{"charge": "+2", "starting_structures": "28", "film's_change": {"furthest_move": "In by 0.84 Å", "move_over_0.5_Å": "1 In", "bonds_broken": "2 In–O", "bonds_made": "2 In–O"}, "atoms_within_3.5_Å_xyz": "In 1.31 -0.36 -1.74; O -2.00 0.17 1.03; Sn -1.86 1.19 -0.76; O -0.35 1.01 -2.14; In 1.00 2.16 0.77; O 1.62 -2.00 -0.23; O 2.13 1.47 -0.92; O -0.91 2.63 0.23; In -2.16 -1.82 0.39; O -0.01 -1.42 2.49; O -2.46 -0.70 -1.40; O 1.65 1.09 2.35; O 0.15 -1.72 -2.88", "formation_energy_eV": {"r²SCAN": 2.03, "HSE06": 2.05, "DD-PBE0": 2.6, "HISS": 3.18, "HSE06, relaxed": 2.1}, "of_which_the_images'_correction_in_r²SCAN_eV": 0.32}, {"charge": "+1", "starting_structures": "3, of which 2 gave electrons to the conduction band", "trapped_electrons": {"of_the_highest_filled_level": "In with 5 O has 20% (and gains 0.35 e), Sn with 5 O has 4% (and gains 0.13 e)", "closest_of_those_metals": "In–Sn at 3.75 Å, against 3.03 in the perfect film"}, "film's_change": {"furthest_move": "O by 1.16 Å", "move_over_0.5_Å": "13 O and 4 In", "bonds_broken": "12 In–O", "bonds_made": "13 In–O"}, "trapped_electrons'_Kohn–Sham_level_eV": {"r²SCAN": 0.05, "HSE06": -0.23, "DD-PBE0": -0.79, "HISS": -0.6, "HSE06, relaxed": -0.38}, "formation_energy_eV": {"r²SCAN": 3.5, "HSE06": 3.42, "DD-PBE0": 3.72, "HISS": 4.25, "HSE06, relaxed": 3.46}, "of_which_the_images'_correction_in_r²SCAN_eV": 0.11}, {"charge": "0", "starting_structures": "36, of which 20 gave electrons to the conduction band", "trapped_electrons": {"of_the_highest_filled_level": "In with 4 O has 25% (and gains 0.76 e), Sn with 5 O has 6% (and gains 0.23 e)", "closest_of_those_metals": "In–Sn at 3.30 Å, against 3.03 in the perfect film"}, "film's_change": {"furthest_move": "O by 1.34 Å", "move_over_0.5_Å": "12 O and 4 In", "bonds_broken": "10 In–O", "bonds_made": "11 In–O"}, "atoms_within_3.5_Å_xyz": "In 1.10 -0.36 -1.54; In -1.08 -1.69 0.71; Sn -1.95 1.19 -0.64; O -0.62 0.95 -2.19; O 1.53 -2.09 -0.14; O 1.88 1.55 -1.14; O -0.72 2.56 0.41; In 1.35 2.34 0.64; O -0.81 -0.75 2.61; O 0.01 -1.71 -2.75; O 1.54 1.47 2.56; O -3.05 1.16 1.05", "trapped_electrons'_Kohn–Sham_level_eV": {"r²SCAN": -0.17, "HSE06": -0.57, "DD-PBE0": -1.14, "HISS": -0.99, "HSE06, relaxed": -0.62}, "formation_energy_eV": {"r²SCAN": 3.72, "HSE06": 3.5, "DD-PBE0": 3.51, "HISS": 4.0, "HSE06, relaxed": 3.5}}], "level_(+2/0)_from_the_conduction_edge_eV": {"r²SCAN": 0.84, "HSE06": 0.72, "DD-PBE0": 0.46, "HISS": 0.41, "HSE06, relaxed": 0.7}, "stable_charge_at_the_conduction_edge,_before_any_hop": {"r²SCAN": "+2", "HSE06": "+2", "DD-PBE0": "+2", "HISS": "+2", "HSE06, relaxed": "+2"}, "those_methods_agree_on_it": true, "levels_with_every_charge_at_the_chosen_site_eV": {"(+2/+1)": {"r²SCAN": 1.47, "HSE06": 1.37, "DD-PBE0": 1.12, "HISS": 1.07, "HSE06, relaxed": 1.36}, "(+1/0)": {"r²SCAN": 0.22, "HSE06": 0.08, "DD-PBE0": -0.21, "HISS": -0.25, "HSE06, relaxed": 0.04}}, "correlation_energy_U_there,_the_second_electron's_level_less_the_first's_eV": {"r²SCAN": -1.25, "HSE06": -1.3, "DD-PBE0": -1.32, "HISS": -1.31, "HSE06, relaxed": -1.32}, "notes": ["Adding this defect and undoing it lowered the cell by 0.24 eV in r²SCAN, so the search began again from the lower cell, in which the chosen O may have moved, and all values are counted from that.", "At charge +1, in r²SCAN, HSE06 and relaxed HSE06, the highest filled level lies over the conduction edge or within 0.6 eV of it, so in a larger cell the band may take its electrons.", "At charge 0, in r²SCAN, the highest filled level lies over the conduction edge or within 0.3 eV of it, so in a larger cell the band may take its electrons.", "At charge 0, the film doesn't go back once the defect is undone, but in r²SCAN stays 0.24 eV over where it began."], "note_on_the_runs": "A run of rough relaxations has up to four, with the time of all and the steps of the longest.", "run_times": ["rough r²SCAN relaxations of a search, in our DFT code, 53 runs (152 to 153 atoms): 54 to 1,144 s each on 4 vCPUs (AMD EPYC, Intel Xeon).", "relaxations with a learned potential, and not DFT, 4 runs (152 atoms): 6 to 7 s each on one shared H100.", "r²SCAN relaxation and single point, in our DFT code, 6 runs (152 to 153 atoms): 154 to 569 s each on 8 vCPUs (AMD EPYC, Intel Xeon).", "single points in HSE06, DD-PBE0, HISS, with the search for lower states, in our DFT code, 4 runs (152 to 153 atoms): 36 to 89 s each on one H100.", "HSE06 relaxation and single point, in our DFT code, 4 runs (152 to 153 atoms): 22 to 41 s each on one H100.", "the molecule O₂ in each method, in our DFT code (2 atoms): 290 s on 8 vCPUs (AMD EPYC).", "r²SCAN force constants by finite differences, in our DFT code (153 atoms): 579 s on 8 vCPUs (Intel Xeon).", "single points in r²SCAN, HSE06, DD-PBE0, HISS, with the search for lower states, in our DFT code (153 atoms): 145 s on one H100.", "single points in HSE06, with the search for lower states, in our DFT code (153 atoms): 35 s on one H100."]}